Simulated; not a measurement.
{"formula": "SnTa(PO4)3", "space_group": "R3c", "property": "orbital make-up of the electronic states", "method": {"name": "r²SCAN, with Löwdin's projections of the states", "program": "our DFT code", "known_error": "In our tests on 61 crystals, our DFT code and VASP agreed within 0.05 eV on a centre and 1 point on a share nine times in ten, but another choice of orbitals often changes a share by 10 to 60% of itself, and typically moves a centre by 0.1 eV, or by 0.3 for an early metal's d and 0.7 for a metal's p."}, "notes": ["Our DFT code projects the states on free atoms' orbitals, made orthogonal by Löwdin's method, and our own script averages over energy, so counts and shares are approximate.", "A shell's centre is the mean energy of the middle 80% of its filled states, over all its element's atoms, and its marks are the means around their 10% and 90% points. Its count includes its share of the bonds, so a formally empty shell has one too.", "What a shell has below the lowest energy that is counted, as in the 2s bands of N, O and F, is left out, so its count can be short.", "Energies are from the valence-band top, and states are counted down to −12 eV, or −17 for Sn 5s. A shell may have gaps between its marks, so its centre is a mean and needn't be a level. Weight in a distant band can pull a mark far out, and the centre too.", "The shares of the highest filled and the lowest empty state are means over any states that are degenerate with them. Those within 0.3 eV can differ, since a flatter band nearby can outweigh that state.", "The rest of the states lies in shells that aren't named, such as most elements' outer s, or in no orbital, as between the atoms. Most metals' empty p shells aren't projected on, so their neighbours' counts and shares take in part of that weight.", "These states are calculated without spin–orbit coupling, which would split Sn 5p and Ta 5d.", "The remaining notes are on the crystal's structure and ground state.", "In a wide-gap oxide of Ti, V, Nb, Ta, Mo or W, the gap in r²SCAN is typically 0 to 15% below the measured edge of absorption, by our tests."], "values": {"filled_shells": {"Sn 5s": {"electrons_per_atom": 0.5, "centre_eV": -8.7, "lower_mark_eV": -9.9, "upper_mark_eV": -5.2}, "Sn 5p": {"electrons_per_atom": 0.9, "centre_eV": -5.84, "lower_mark_eV": -8.4, "upper_mark_eV": -2.3}, "Ta 5d": {"electrons_per_atom": 2.3, "centre_eV": -4.63, "lower_mark_eV": -8.3, "upper_mark_eV": -1.7}, "P 3p": {"electrons_per_atom": 1.0, "centre_eV": -5.18, "lower_mark_eV": -7.1, "upper_mark_eV": -2.3}, "O 2p": {"electrons_per_atom": 5.0, "centre_eV": -2.85, "lower_mark_eV": -7.0, "upper_mark_eV": -0.5}}, "shares_within_0.3_eV_of_the_valence_band_top_percent": {"O 2p": 98, "the rest": 1}, "shares_within_0.3_eV_of_the_conduction_band_bottom_percent": {"Ta 5d": 69, "O 2p": 19, "P 3p": 5, "Sn 5s": 1, "the rest": 6}, "shares_of_the_highest_filled_state_percent": {"O 2p": 99, "the rest": 1}, "shares_of_the_lowest_empty_state_percent": {"Ta 5d": 69, "O 2p": 17, "P 3p": 7, "Sn 5s": 1, "the rest": 7}}, "structure": {"cell": {"a": 8.667, "c": 22.494}, "sites": [["Sn", "6a", 0, 0, -0.0002], ["Ta", "6a", 0, 0, 0.212], ["P", "18b", 0.002, 0.2861, 0.1046], ["O", "18b", 0.0377, 0.2012, 0.7609], ["O", "18b", 0.0401, 0.2094, 0.0498], ["O", "18b", 0.1566, 0.4716, 0.1138], ["O", "18b", 0.1674, 0.4683, 0.826]], "relaxed_in": "r²SCAN", "starting_structure": "a calculated one from the Materials Project"}, "ground_state": {"method": "r²SCAN", "program": "our DFT code", "energy_above_hull_meV_per_atom": 0, "magnetic_order": "none"}, "run_times": {"this_property": ["Our DFT code, r²SCAN single point with density of states (34 atoms, 4×4×4 k-mesh, 8×8×8 k-mesh for the density of states): 68 s on 16 vCPUs (AMD EPYC)."]}}